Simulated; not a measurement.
{"formula": "Pb2TmSbO6", "space_group": "R-3", "property": "Seebeck coefficient against doping and temperature", "of": {"carriers": "holes"}, "method": {"name": "Boltzmann equation at a constant relaxation time, on r²SCAN's bands with spin–orbit coupling", "program": "VASP 6.6.1 and BoltzTraP2 26.3.1", "known_error": "In our only tests with gaps over 1 eV in r²SCAN, on three oxides and TiCoSb, whose gaps reach 2.2 eV, it fell short of all 14 measured coefficients, typically by a third."}, "notes": ["The bands are VASP's, with its own PAW files, since our DFT code can't give spin–orbit coupling with the PAW files that we made to hold 4f in the core. So their gap without the coupling can differ from the ground state's.", "BoltzTraP2 interpolated the bands from 321 k-points that symmetry leaves distinct, and misses further points near the edges by about 1 meV.", "Each mass is that of one parabolic band with as many holes and the same conductivity or Seebeck coefficient.", "The values without an axis are for grains of all orientations side by side.", "While one sign of carrier conducts, the coefficient depends on how the relaxation time changes with energy, and not on its length. The second set of values has scattering in proportion to the density of states, which in doped crystals missed measurements by more, nearly always falling short, and sometimes had the wrong sign.", "Doping only moves the Fermi level in the static crystal's bands, which is crude at 10²¹ per cm³. Phonon drag and polarons are left out, and whether the crystal can be so doped or so heated isn't calculated.", "The remaining notes are on the crystal's structure and ground state.", "Tm is calculated as trivalent, with its 4f electrons held in the core, so their moment and levels are left out. Its PAW file is pslibrary's, regenerated with an added f projector that was set by agreement with VASP.", "Tm's empty 4f level may really lie below the conduction band, and narrow the gap.", "The gap in r²SCAN is usually too narrow, unless a real 4f level lies inside it.", "With spin–orbit coupling a gap in r²SCAN is usually too narrow, so it needn't be nearer the real one than the gap without.", "The ground state's values with spin–orbit coupling are our DFT code's without it, plus the changes that VASP finds in r²SCAN, since our DFT code can't add it with our PAW files that hold 4f electrons in the core."], "caution": "Some of these results are doubtful; see the notes after them.", "values": {"net_doping_per_cm3": [1e+18, 1e+19, 1e+20, 1e+21], "seebeck_coefficient_microvolt_per_K": {"300 K": [635, 438, 245, 90], "600 K": [731, 533, 337, 155], "900 K": [782, 584, 387, 196]}, "seebeck_coefficient_with_scattering_by_density_of_states_microvolt_per_K": {"300 K": [574, 376, 187, 38], "600 K": [666, 468, 272, 94], "900 K": [722, 523, 326, 139]}, "seebeck_coefficient_by_axis_microvolt_per_K": {"a": {"300 K": [632, 434, 242, 88], "600 K": [728, 530, 334, 153], "900 K": [782, 584, 386, 197]}, "c": {"300 K": [640, 442, 250, 93], "600 K": [735, 537, 341, 158], "900 K": [783, 585, 387, 195]}}, "conductivity_over_relaxation_time_1e18_per_ohm_m_s": {"300 K": [0.025, 0.25, 2.4, 20], "600 K": [0.019, 0.19, 1.9, 17], "900 K": [0.015, 0.15, 1.5, 14]}, "conductivity_over_relaxation_time_by_axis_1e18_per_ohm_m_s": {"a": {"300 K": [0.021, 0.21, 2.1, 16], "600 K": [0.016, 0.16, 1.6, 14], "900 K": [0.013, 0.13, 1.3, 11]}, "c": {"300 K": [0.031, 0.31, 3.1, 27], "600 K": [0.026, 0.26, 2.5, 22], "900 K": [0.021, 0.21, 2.0, 19]}}, "fermi_level_below_the_valence_band_top_eV": {"300 K": [-0.13, -0.07, 0.0, 0.1], "600 K": [-0.32, -0.2, -0.08, 0.07], "900 K": [-0.54, -0.36, -0.18, 0.02]}, "conductivity_mass_in_electron_masses": {"300 K": [1.1, 1.1, 1.2, 1.4], "600 K": [1.5, 1.5, 1.5, 1.7], "900 K": [1.8, 1.8, 1.9, 2.1]}, "seebeck_mass_in_electron_masses": {"300 K": [3.0, 3.0, 3.0, 3.2], "600 K": [3.2, 3.2, 3.2, 3.2], "900 K": [3.1, 3.1, 3.1, 3.1]}, "highest_power_factor_over_relaxation_time_1e10_W_per_m_K2_s": {"300 K": 18, "600 K": 40, "900 K": 53}, "doping_at_that_power_factor_per_cm3": {"300 K": 4e+20, "600 K": 9e+20, "900 K": 1e+21}, "seebeck_coefficient_at_that_power_factor_microvolt_per_K": {"300 K": 146, "600 K": 164, "900 K": 196}}, "structure": {"cell": {"a": 5.887, "c": 14.068}, "sites": [["Pb", "6c", 0, 0, 0.2615], ["Tm", "3a", 0, 0, 0], ["Sb", "3b", 0, 0, 0.5], ["O", "18f", 0.0266, 0.4532, 0.2504]], "relaxed_in": "r²SCAN", "starting_structure": "a calculated one from the Materials Project"}, "ground_state": {"method": "r²SCAN", "program": "our DFT code", "energy_above_hull_meV_per_atom": 24, "magnetic_order_without_4f_moments": "none"}, "notes_on_the_results": {"notes": ["The bands have a gap of 3.09 eV, against a gap of 3.35 eV without spin–orbit coupling. The 4f electrons of Tm are held in the core. That leaves out their moments, which would scatter the carriers, and their levels, which may lie in the gap and trap them.", "Within 0.3 eV of their top, the valence bands have maxima at the zone-boundary point k = (0, 0.5, 1) (3 valleys). Here k is in the reciprocal axes of the conventional cell. Valleys with a barrier of under 15 meV between them count as one.", "The highest power factor is sought among the dopings of 10¹⁷ to 10²¹ per cm³ that give the coefficient the carriers' own sign, and leave the Fermi level within 0.5 eV of the gap. At 900 K it is still rising at one of those limits.", "The remaining notes are on the crystal's structure and ground state.", "Another structure of this formula, one from the Materials Project in space group C2/c, lies 7 meV per atom below the crystal.", "The ground state's band edges weren't searched for again with spin–orbit coupling, so its gap with that may be too wide."]}, "run_times": {"this_property": ["VASP, r²SCAN single point, 2 runs (10 atoms): 78 s (50 k-points, light settings) and 3.5 min (5×5×5 k-mesh) on 4 vCPUs (AMD EPYC).", "VASP, r²SCAN single point with band energies (10 atoms, 4×4×4 k-mesh, bands at 105 k-points): 10 min on 4 vCPUs (AMD EPYC).", "VASP, r²SCAN+SOC single point with band energies, 3 runs (10 atoms, 4×4×4 k-mesh): from 12 min (bands at 60 k-points) to 42 min (bands at 194 k-points) on 16 vCPUs (AMD EPYC), summing to 71 min.", "BoltzTraP2, band interpolation and Boltzmann transport (10 atoms, 14 bands, 321 irreducible k-points): 10 s on 4 vCPUs (Intel Xeon).", "BoltzTraP2, band interpolation and search for valleys (10 atoms, 14 bands, 321 irreducible k-points): 4 s on 4 vCPUs (Intel Xeon).", "Together these used 20 vCPU-hours."]}}